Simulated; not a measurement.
{"formula": "Rb2Pm2HfTe6", "space_group": "C2/m", "property": "band gap", "method": {"name": "HSE06, without phonons or spin–orbit coupling, but for the values that name the coupling", "program": "our DFT code", "known_error": "In our tests on six semiconductors with 4f electrons in the core, HSE06's gap was narrower than the measured one, mostly an edge of absorption, by 0.35 eV on average and by up to 0.6."}, "notes": ["Real 4f levels can lie within the gap, and absorb light below it.", "Coordinates of k are in the reciprocal axes of the conventional cell.", "The remaining notes are on the crystal's structure and ground state.", "Pm is calculated as trivalent, with its 4f electrons held in the core, so their moment and levels are left out. Its PAW file is pslibrary's, regenerated with an added f projector that was set by agreement with VASP.", "The ground state's values with spin–orbit coupling are our DFT code's without it, plus the changes that VASP finds in r²SCAN, since our DFT code can't add it with our PAW files that hold 4f electrons in the core."], "caution": "The crystal's structure or ground state is in some doubt; see the notes after the results.", "structure": {"cell": {"a": 7.63, "b": 13.132, "c": 8.997, "beta": 107.45}, "sites": [["Rb", "4g", 0, 0.1742, 0], ["Pm", "4h", 0, 0.3323, 0.5], ["Hf", "2c", 0, 0, 0.5], ["Te", "4i", 0.2411, 0, 0.3009], ["Te", "8j", 0.2285, 0.1539, 0.7016]], "relaxed_in": "r²SCAN+rVV10", "starting_structure": "a calculated one from the Alexandria database"}, "values": {"band_gap_eV": 1.5, "gap_type": "indirect", "valence_top_at": "Γ", "conduction_bottom_at": "zone-boundary point k = (0, 1, 0)", "least_direct_gap_eV": 2.14, "least_direct_gap_at": "zone-boundary point k = (0, 1, 0)", "band_gap_with_spin_orbit_eV": 1.2, "least_direct_gap_with_spin_orbit_eV": 1.77}, "ground_state": {"method": "r²SCAN+rVV10", "program": "our DFT code", "energy_above_hull_meV_per_atom": 38, "band_gap_eV": 1.15, "band_gap_with_spin_orbit_eV": 0.85, "magnetic_order_without_4f_moments": "none"}, "notes_on_the_results": {"notes": ["The gap with spin–orbit coupling is HSE06's, less the 0.30 eV that the coupling takes from the gap in VASP's r²SCAN on this structure. That is only an estimate, and may be too wide, since VASP's band edges weren't searched for. The least direct gap with it is estimated in the same way. The coupling can't be added in our DFT code, since our PAW files with 4f electrons in the core are only scalar-relativistic.", "The remaining notes are on the crystal's structure and ground state.", "The ground state's band edges weren't searched for again with spin–orbit coupling, so its gap with that may be too wide."]}, "run_times": {"this_property": ["Our DFT code, HSE06 single point with band energies (11 atoms, 36 k-points, bands at 4 k-points): 74 s on 32 vCPUs (AMD EPYC)."]}}